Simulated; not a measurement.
{"formula": "Ba2MnS3", "space_group": "Pnma", "property": "magnetic ground state among collinear orders", "method": {"name": "r²SCAN+rVV10", "program": "dft", "known_error": "On insulators without a U in our tests, it told rightly whether a magnet has a net moment or is an antiferromagnet in 124 of 135, missed measured ordered moments by 0.4 μB on average, and gave an order to 9 of 22 that really have none."}, "notes": ["The moments are spins alone, and a site's is that within a sphere whose radius is about 0.4 of its atom's shortest bond.", "A label such as S2 counts that element's sites, in the structure's order.", "Without a U, the gap in r²SCAN+rVV10 of a compound with moments on an open d shell can be several times too narrow."], "caution": "Some of these results are doubtful; see the notes after them.", "structure": {"cell": {"a": 8.795, "b": 4.296, "c": 17.054}, "sites": [["Ba", "4c", 0.0817, 0.25, 0.2131], ["Ba", "4c", 0.2414, 0.25, 0.9556], ["Mn", "4c", 0.1267, 0.25, 0.6326], ["S", "4c", -0.0054, 0.25, 0.399], ["S", "4c", 0.1805, 0.25, 0.7708], ["S", "4c", 0.3718, 0.25, 0.5722]], "relaxed_in": "r²SCAN+rVV10", "starting_structure": "a measured one from the Crystallography Open Database"}, "values": {"magnetic_order": "antiferromagnetic", "kind_of_order_is_decided_in_this_method": true, "net_moment_μB_per_formula_unit": 0.0, "site_moments_μB": {"Mn": [4.09, -4.09], "S2": [0.04, -0.04], "S3": [0.05, -0.05]}, "list_of_orders": [{"order": "the ground state's order (spins opposed in all of the Mn–Mn pairs at 4.31 Å, half at 5.49 Å and none at 5.95 Å)", "energy_meV_per_magnetic_atom": -48}, {"order": "spins opposed in all of the Mn–Mn pairs at 4.31 Å, half at 5.49 Å and half at 5.95 Å", "energy_meV_per_magnetic_atom": -47}, {"order": "spins opposed in all of the Mn–Mn pairs at 4.31 Å, half at 5.49 Å and all at 5.95 Å", "energy_meV_per_magnetic_atom": -47}, {"order": "spins opposed in none of the Mn–Mn pairs at 4.31 Å, all at 5.49 Å and all at 5.95 Å", "energy_meV_per_magnetic_atom": -11.3}, {"order": "parallel spins", "energy_meV_per_magnetic_atom": 0}]}, "measured": ["The measured magnetic order is antiferromagnetic, doubling the 4.34 Å axis, at 4 K, by neutron diffraction, on a single crystal (Moore et al., 2024).", "A real order can be non-collinear, or repeat over a longer distance than any of the few arrangements that are calculated."], "ground_state": {"method": "r²SCAN+rVV10", "program": "dft", "energy_above_hull_meV_per_atom": 0}, "notes_on_the_results": {"notes": ["By their coarse meshes of k-points, the list's energies can be several meV off.", "Spins are opposed in all of the Mn–Mn pairs at 4.30 Å and in half at 5.48 Å. The spins form (010) layers 2.1 Å apart, two up and two down.", "This is the lowest state found from ten collinear starts. The list's distances and energies, per Mn, are from rougher runs with fewer k-points, on the structure relaxed from parallel spins. With the two compared states relaxed and with the full k-points, this state lies 51 meV per Mn below parallel spins. The list leaves out further states, from −9.0 up."]}}